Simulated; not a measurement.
{"formula": "Re", "space_group": "P6_3/mmc", "property": "sound speeds, the Debye temperature, and rough estimates of the thermal conductivity", "method": {"name": "Christoffel's equation for sound, starting from the crystal as relaxed in RPBE", "program": "dft", "run_in": "RPBE", "by_quantity": ["Debye temperature, longitudinal speed of sound, transverse speed of sound: RPBE, from the elastic constants"], "in_general": "The elastic constants, from strained cells in the ground state's own method, give the speeds and the Debye temperature. Cahill's model gives the conductivity of a glass, and Slack's formula a rough one for the crystal, with no scattering calculated and the anharmonicity guessed from Poisson's ratio. In our test on 51 measured crystals, with r²SCAN's elastic constants, Slack's was typically off by a factor of 2.6, either way. The ground state's own program gives the stresses. Our own scripts fit the elastic constants to them, and apply the published formulas."}, "structure": {"cell": {"a": 2.784, "c": 4.501}, "sites": [["Re", "2c", "1/3", "2/3", 0.25]], "relaxed_in": "RPBE", "starting_structure": "a measured one from the Crystallography Open Database"}, "values": {"longitudinal_sound_speed_of_a_polycrystal_in_km/s": 5.33, "shear_sound_speed_of_a_polycrystal_in_km/s": 2.88, "Debye_mean_of_the_sound_speeds_in_km/s": 3.21, "highest_sound_speed_in_any_direction_in_km/s": 5.63, "lowest_sound_speed_in_any_direction_in_km/s": 2.71, "acoustic_impedance_of_a_polycrystal_in_MRayl": 109.1, "Debye_temperature_from_the_elastic_constants_in_K": 386, "least_lattice_thermal_conductivity_at_300_K_by_Cahill's_model_in_W/(m_K)": 0.9, "lattice_thermal_conductivity_at_300_K_by_Slack's_formula_in_W/(m_K)": null}, "notes_on_the_results": {"notes": ["Sound, from the elastic constants by the DFT code's RPBE: in a polycrystal 5.33 km/s lengthwise and 2.88 in shear, from a bulk modulus of 356 GPa, a shear modulus of 169 GPa and a density of 20.47 g/cm³. Its acoustic impedance is 109.1 MRayl.", "The three waves' speeds in km/s are 5.40, 2.86 and 2.71 along a; 5.63, 2.71 and 2.71 along c. Over all directions they range from 2.71 to 5.63.", "Debye temperature: 386 K, from a mean speed of 3.21 km/s, which is over the single crystal's directions and weights the slowest waves most.", "Cahill's model gives 0.90 W/(m K) at 300 K for the conductivity that its lattice would have as a glass, which is roughly the least that it could have.", "In RPBE it is a metal, whose electrons carry and scatter heat, so Slack's estimate is left out."]}, "run_times": {"this_calculation": ["RPBE relaxation in a fixed cell for the elastic constants, 2 runs (2 atoms, 15,138 k-points, 1 step): 5 to 10 s each on 4 vCPUs.", "RPBE relaxation in a fixed cell for the elastic constants, 2 runs (2 atoms, 15,138 k-points): 14 s (3 steps) and 36 s (7 steps) on 16 vCPUs (AMD EPYC).", "Together these used 14 vCPU-minutes."]}}